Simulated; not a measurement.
{"formula": "Sr2Au6GaSi", "space_group": "R-3m", "property": "plasma frequency and Fermi velocity", "method": {"name": "r²SCAN", "program": "The DFT code and BoltzTraP2 26.3.1", "known_error": "In our tests on 28 metals, its plasma frequencies missed the measured ones by 13% in the median and were mostly too high, most of all in the magnets Fe and FeSn, at 1.7 and 2.6 times the measured."}, "notes": ["BoltzTraP2 interpolated the bands from 670 irreducible k-points. The sums over the Fermi surface are at 300 K, without spin–orbit coupling. The plasma frequency is Drude's, unscreened. All electrons are taken to have one mean free path λ, which isn't calculated. Correlations that make electrons heavier are left out."], "structure": {"cell": {"a": 6.74, "c": 17.364}, "sites": [["Sr", "6c", 0, 0, 0.2833], ["Au", "18h", 0.144, 0.856, 0.1093], ["Ga", "3a", 0, 0, 0], ["Si", "3b", 0, 0, 0.5]], "relaxed_in": "r²SCAN", "starting_structure": "a calculated one from the Alexandria database"}, "values": {"plasma_frequency_eV": 4.58, "rms_fermi_velocity_1e5_m_per_s": 7.56, "resistivity_times_mean_free_path_1e-16_ohm_m2": 18.6, "lowest_plasma_frequency_eV": 3.69, "highest_plasma_frequency_eV": 4.96, "resistivity_times_mean_free_path_along_best_axis_1e-16_ohm_m2": 16.3, "resistivity_times_mean_free_path_along_worst_axis_1e-16_ohm_m2": 25.9}, "ground_state": {"method": "r²SCAN", "program": "dft", "energy_above_hull_meV_per_atom": 76, "magnetic_order": "none"}, "notes_on_the_results": {"notes": ["The plasma frequency is 4.96 eV in the ab plane and 3.69 along c, with a root mean square of 4.58. On their own k-mesh, these sums have 0.32 states per eV and atom at the Fermi level.", "The resistivity times λ is 16.3 × 10⁻¹⁶ Ω m² in the ab plane and 25.9 along c, with a harmonic mean of 18.6."]}, "run_times": {"this_property": ["r²SCAN single point with band energies (10 atoms, 6×6×6 k-mesh, bands at 44 k-points): 26 s on 4 vCPUs (AMD EPYC).", "r²SCAN single point with band energies, 6 runs (10 atoms, 6×6×6 k-mesh): from 13 s (bands at 288 k-points) to 69 s (bands at 320 k-points) on 16 vCPUs, summing to 2.7 min.", "BoltzTraP2, band interpolation and Boltzmann transport, 4 runs (10 atoms, 7 bands): from 5 s (44 irreducible k-points) to 9 s (670 irreducible k-points) on 4 vCPUs (AMD EPYC), summing to 30 s.", "Together these used 47 vCPU-minutes."]}}